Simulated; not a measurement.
{"formula": "Na2BaSr2Sn2", "space_group": "R-3m", "property": "orbital make-up of the electronic states", "method": {"name": "r²SCAN, with Löwdin's projections of the states", "program": "our DFT code", "known_error": "In our tests on 61 crystals, our DFT code and VASP agreed within 0.05 eV on a centre and 1 point on a share nine times in ten, but another choice of orbitals often changes a share by 10 to 60% of itself, and typically moves a centre by 0.1 eV, or by 0.3 for an early metal's d and 0.7 for a metal's p."}, "notes": ["Our DFT code projects the states on free atoms' orbitals, made orthogonal by Löwdin's method, and our own script averages over energy, so counts and shares are approximate.", "A shell's centre is the mean energy of the middle 80% of its filled states, over all its element's atoms, and its marks are the means around their 10% and 90% points. Its count includes its share of the bonds, so a formally empty shell has one too.", "Energies are from the valence-band top, and states are counted down to −17 eV. A shell may have gaps between its marks, so its centre is a mean and needn't be a level. Weight in a distant band can pull a mark far out, and the centre too.", "The shares of the highest filled and the lowest empty state are means over any states that are degenerate with them. Those within 0.3 eV can differ, since a flatter band nearby can outweigh that state.", "The rest of the states lies in shells that aren't named, such as most elements' outer s, or in no orbital, as between the atoms. Most metals' empty p shells aren't projected on, so their neighbours' counts and shares take in part of that weight.", "The empty d shells of Ba and Sr are projected on for the shares, and not for the counts.", "The d shells of Ba and Sr are wide enough to take in part of the neighbours' states, so their weight in the filled states can be too high.", "These states are calculated without spin–orbit coupling, which would split Ba 5p and Sn 5p.", "The remaining notes are on the crystal's structure and ground state.", "With spin–orbit coupling a gap in r²SCAN is usually too narrow, so it needn't be nearer the real one than the gap without."], "structure": {"cell": {"a": 5.49, "c": 29.542}, "sites": [["Na", "6c", 0, 0, 0.401], ["Ba", "3a", 0, 0, 0], ["Sr", "6c", 0, 0, 0.1303], ["Sn", "6c", 0, 0, 0.2515]], "relaxed_in": "r²SCAN", "starting_structure": "a calculated one from the Alexandria database"}, "values": {"filled_shells": {"Ba 5p": {"electrons_per_atom": 6.0, "centre_eV": -14.35, "lower_mark_eV": -14.4, "upper_mark_eV": -14.3}, "Sn 5s": {"electrons_per_atom": 1.7, "centre_eV": -6.31, "lower_mark_eV": -6.5, "upper_mark_eV": -5.4}, "Sn 5p": {"electrons_per_atom": 4.4, "centre_eV": -0.86, "lower_mark_eV": -1.8, "upper_mark_eV": -0.3}}, "shares_within_0.3_eV_of_the_valence_band_top_percent": {"Sn 5p": 75, "Sr 4d": 15, "Ba 5d": 5, "the rest": 4}, "shares_within_0.3_eV_of_the_conduction_band_bottom_percent": {"Sr 4d": 62, "Ba 5d": 14, "Sn 5p": 5, "Sn 5s": 1, "the rest": 18}, "shares_of_the_highest_filled_state_percent": {"Sn 5p": 72, "Sr 4d": 26, "the rest": 2}, "shares_of_the_lowest_empty_state_percent": {"Sr 4d": 48, "Ba 5d": 18, "Sn 5p": 3, "Sn 5s": 1, "the rest": 30}}, "ground_state": {"method": "r²SCAN", "program": "our DFT code", "energy_above_hull_meV_per_atom": 44, "magnetic_order": "none"}, "notes_on_the_results": {"notes": ["The highest energy at which Ba 5p holds most of the states is −14.25 eV, and the next band begins 7.40 eV above that.", "The remaining notes are on the crystal's structure and ground state.", "At its size, the gap in r²SCAN is typically 20 to 40% too narrow, by our tests, and can be under half the real one."]}, "run_times": {"this_property": ["Our DFT code, r²SCAN single point with density of states, 2 runs (7 atoms, 6×6×6 k-mesh, 12×12×12 k-mesh for the density of states): 22 to 30 s each on 16 vCPUs (Intel Xeon).", "Of these, the runs added for the analysis of the shells (methods run: r²SCAN) used 8.0 vCPU-minutes.", "Of these, the runs added for the analysis of the band edges (methods run: r²SCAN) used 5.9 vCPU-minutes.", "A calculation may also rest on runs that weren't added for it."]}}